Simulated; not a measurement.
{"material": "amorphous Ge₄₁Sb₂₇S₃₂", "family": "selector and phase-change alloys", "design": {"base": "Ge", "second": "S", "second_percent": 32, "third": "Sb", "third_percent": 27, "fourth": null, "fourth_percent": 0}, "nominal_atomic_percent": {"Ge": 41.0, "S": 32.0, "Sb": 27.0}, "method": "One cell of this glass, which learned potentials quenched from the melt and DFT then relaxed. One cell's values scatter about the glass's. The melts were cooled under a load, which was chosen to bring six trial glasses near their measured densities. So fast a quench leaves more disorder than a real glass has, and the composition may really crystallise or unmix. VASP then calculated the cells in r²SCAN+rVV10 at one k-point, without spin. A cell counts as relaxed if no force is over 0.15 eV/Å. A learned potential proposes how the ions follow a strain or a field, and directions in which it slides are pinned. That can leave one cell's modulus a fifth too high. The moduli are Voigt's averages, an upper bound. Neighbours are counted within 0.4 Å of the sum of their covalent radii but not across four-membered rings, and their means are over the atoms. The mean bond length averages each kind of bond's median. The formation energy is from the elements' crystals and molecules, whose runs had their own cutoff and k-meshes, with no correction. The electrons' responses are plain r²SCAN's. The spectrum is of independent electrons on a finer mesh, with the empty bands raised by HSE06's shift. Tauc's line is fitted where α is 100,000 to 400,000 per cm. The index is at 1550 nm, from that spectrum alone. The index leaves out the defects' absorption, below the Tauc gap or under 0.25 eV in r²SCAN. A nearly gapless cell's index can be a fifth from the others'.", "check_against_measurements": {"summary": "Against measurements on chalcogenide films and glasses, this method's mean error, and its root-mean-square error in a change, were: density 3% low and 4% (32 cases, and 1 with no value); Young's modulus 14% low and 20% (32 cases); index 7% high and 11% (18 cases); dielectric constant κ 4% high and 24% (8 cases, and 2 with no value); Tauc gap 22% low and 29% (27 cases). Over amorphous materials of all sorts, they were 1% high and 2% for 50 bond lengths, and 1% high and 13% for 53 coordination numbers. Between like materials the Tauc gap did no better than predicting no change. There were too few cases to judge dielectric constant κ. No formation energy or thermal conductivity was compared.", "properties": {"density": {"bar": "met", "least_change_taken_as_resolved": "10%"}, "Young's modulus": {"bar": "missed, with an error in a change of 20%, against a bar of 13% and 44% for predicting no change", "least_change_taken_as_resolved": "22%"}, "refractive index": {"bar": "missed, with an error in a change of 11%, against a bar of 3.5% and 22% for predicting no change", "least_change_taken_as_resolved": "13%"}, "mean bond length": {"bar": "missed, with an error in a change of 2.7% among films, against a bar of 2% and 22% for predicting no change", "least_change_taken_as_resolved": "4%"}, "mean coordination number": {"bar": "missed, with an error in a change of 13% (15% among films), against a bar of 10% and 69% for predicting no change", "least_change_taken_as_resolved": "17%"}}, "failed": {"Tauc gap, between like materials": "an error in a change of 29%, against a bar of 9% and 24% for predicting no change"}}, "atoms_in_the_cell": {"Ge": 42, "S": 33, "Sb": 28}, "density_g_per_cm3": 4.641, "youngs_modulus_gpa": 39.052, "mean_coordination": 3.146, "mean_bond_length_angstrom": 2.511, "formation_energy_ev_per_atom": -0.045, "bulk_modulus_gpa": 28.791, "shear_modulus_gpa": 15.327, "failures": [], "structure_from_the_learned_potential": {"cubic_cell_side_angstrom": 13.884, "positions_angstrom": {"Ge": [[1.294, 8.712, 1.553], [7.019, 8.139, 0.895], [4.68, 9.977, 10.701], [6.717, 12.002, 7.89], [0.515, 5.448, 10.358], [5.504, 2.435, 10.242], [11.888, 8.037, 7.292], [0.397, 3.249, 13.682], [3.927, 8.766, 4.216], [13.51, 5.341, 6.861], [7.308, 0.486, 7.634], [9.643, 3.572, 13.823], [3.36, 11.123, 3.116], [12.197, 2.33, 2.652], [4.776, 6.154, 12.241], [8.665, 8.621, 3.759], [9.667, 11.58, 10.254], [2.858, 11.145, 7.324], [13.126, 3.672, 11.52], [9.299, 3.595, 9.749], [9.285, 1.247, 8.978], [5.671, 6.877, 4.21], [10.338, 11.655, 3.573], [10.237, 0.825, 5.599], [5.852, 4.319, 6.804], [8.324, 10.14, 11.868], [10.725, 4.346, 11.602], [2.033, 7.111, 4.72], [4.235, 6.484, 9.807], [0.211, 0.763, 0.139], [12.128, 10.999, 10.561], [8.951, 5.207, 5.208], [4.79, 8.234, 13.652], [2.577, 12.394, 5.194], [6.075, 11.135, 5.589], [1.108, 5.025, 3.544], [0.564, 10.607, 8.293], [10.792, 10.665, 0.174], [7.059, 4.354, 10.365], [12.999, 7.161, 9.367], [2.797, 1.687, 3.502], [0.224, 10.628, 4.551]], "S": [[1.656, 10.918, 1.595], [6.975, 9.586, 2.635], [12.482, 11.54, 12.771], [11.083, 1.902, 0.609], [11.075, 1.277, 7.599], [1.818, 0.4, 1.849], [0.188, 3.818, 5.159], [6.954, 5.445, 12.354], [10.483, 2.524, 4.195], [3.367, 7.648, 1.541], [4.376, 9.582, 6.437], [13.357, 12.43, 9.197], [6.72, 9.031, 10.69], [3.392, 8.543, 9.518], [9.79, 13.802, 10.746], [4.389, 5.595, 5.57], [3.927, 10.142, 12.816], [11.853, 10.695, 2.23], [12.914, 10.052, 6.63], [1.4, 7.039, 6.832], [8.119, 0.204, 5.543], [7.613, 7.386, 5.433], [4.752, 13.096, 5.611], [7.309, 11.561, 13.301], [8.848, 11.167, 8.25], [2.895, 3.836, 2.862], [8.854, 12.947, 2.566], [7.281, 3.685, 5.217], [9.535, 10.214, 5.069], [12.082, 6.689, 5.544], [13.085, 1.711, 10.442], [0.329, 8.426, 3.661], [11.543, 12.918, 5.041]], "Sb": [[10.851, 6.997, 10.93], [9.235, 4.977, 2.399], [2.487, 4.773, 8.716], [1.472, 0.854, 10.005], [3.065, 3.087, 10.956], [5.386, 1.096, 3.344], [1.668, 6.891, 12.25], [1.18, 0.837, 5.473], [0.249, 9.225, 10.502], [9.294, 12.906, 0.131], [10.597, 7.449, 2.376], [9.425, 7.575, 8.407], [7.663, 1.64, 13.691], [5.222, 2.655, 0.82], [9.493, 8.21, 13.561], [13.071, 4.863, 1.625], [6.372, 0.224, 11.458], [2.866, 4.49, 13.46], [13.488, 13.765, 3.2], [6.56, 6.202, 8.556], [10.292, 4.941, 7.631], [13.377, 7.489, 0.045], [4.418, 12.258, 9.368], [1.738, 13.123, 12.338], [6.47, 5.683, 1.914], [4.238, 0.222, 13.407], [5.294, 12.559, 1.763], [5.003, 1.913, 7.673]]}}, "structure_relaxed_by_dft": {"cubic_cell_side_angstrom": 13.907, "positions_angstrom": {"Ge": [[1.114, 8.715, 1.404], [6.674, 7.861, 1.019], [4.745, 9.952, 10.783], [6.743, 11.892, 7.983], [0.459, 5.45, 10.211], [5.396, 2.281, 10.255], [11.965, 8.121, 7.308], [13.353, 3.096, 13.757], [3.947, 8.751, 4.143], [13.455, 5.416, 6.841], [7.343, 0.358, 7.672], [9.666, 3.799, 13.567], [3.429, 11.242, 3.116], [12.71, 2.651, 3.341], [4.617, 6.045, 12.258], [8.548, 8.638, 3.713], [9.8, 11.528, 10.397], [2.897, 11.179, 7.344], [13.029, 3.705, 11.351], [9.164, 3.528, 9.701], [9.275, 1.124, 9.062], [5.579, 6.702, 4.351], [10.433, 11.708, 3.732], [10.293, 0.792, 5.725], [6.0, 4.207, 6.875], [8.428, 10.107, 12.142], [10.676, 4.533, 11.34], [1.889, 7.258, 4.613], [4.254, 6.412, 9.801], [0.117, 0.668, 0.372], [12.303, 11.228, 10.566], [9.108, 5.2, 5.191], [4.571, 8.107, 13.674], [2.855, 12.534, 5.259], [6.189, 10.799, 5.742], [1.167, 5.13, 3.475], [0.579, 10.618, 8.231], [11.36, 10.586, 13.85], [6.919, 4.204, 10.418], [13.045, 7.33, 9.407], [3.039, 1.908, 3.624], [0.14, 10.943, 3.677]], "S": [[1.497, 11.028, 1.672], [6.759, 9.477, 2.623], [12.553, 12.245, 12.591], [11.249, 2.209, 0.187], [11.089, 1.287, 7.728], [1.811, 0.699, 2.055], [0.211, 3.803, 5.072], [6.754, 5.198, 12.439], [10.627, 2.473, 4.285], [3.152, 7.66, 1.546], [4.294, 9.527, 6.497], [13.392, 12.539, 8.995], [6.789, 8.999, 10.91], [3.489, 8.526, 9.561], [9.788, 13.767, 10.892], [4.419, 5.42, 5.811], [3.933, 10.123, 12.901], [11.993, 10.912, 2.296], [12.983, 10.024, 6.641], [1.365, 7.012, 6.761], [8.186, 0.145, 5.582], [7.637, 7.31, 5.408], [5.107, 12.878, 5.373], [7.447, 11.606, 13.481], [8.914, 11.134, 8.408], [3.037, 4.026, 2.856], [8.902, 12.853, 2.645], [7.447, 3.614, 5.286], [9.575, 10.123, 5.074], [12.067, 6.763, 5.514], [12.964, 1.693, 10.35], [0.135, 8.36, 3.451], [11.589, 12.896, 5.284]], "Sb": [[10.857, 7.204, 10.915], [9.432, 4.983, 2.255], [2.488, 4.722, 8.681], [1.312, 0.723, 10.018], [2.93, 2.997, 10.94], [5.608, 1.355, 3.177], [1.582, 6.77, 12.186], [1.647, 0.974, 5.77], [0.36, 9.396, 10.559], [9.572, 12.752, 0.266], [10.4, 7.682, 2.012], [9.488, 7.665, 8.356], [7.827, 1.656, 13.737], [5.387, 2.884, 0.701], [8.875, 7.705, 13.474], [12.982, 5.12, 1.649], [6.403, 0.175, 11.59], [2.779, 4.46, 13.422], [13.779, 0.089, 3.593], [6.637, 6.107, 8.643], [10.232, 4.944, 7.689], [13.19, 7.444, 13.684], [4.416, 12.246, 9.443], [1.66, 13.167, 12.486], [6.527, 5.404, 2.16], [4.17, 0.392, 13.408], [5.267, 12.803, 1.705], [5.067, 1.809, 7.654]]}}, "run_times": ["melt and quench on a learned NEP in LAMMPS, and an anneal on PET-MAD-S 1.6, 6 runs (97 to 103 atoms): 937 to 1,317 s each on 4 vCPUs (AMD EPYC, Intel Xeon).", "r²SCAN+rVV10 relaxation in VASP, 6 runs (97 to 103 atoms): 427 to 1,195 s each on 16 vCPUs (AMD EPYC, Intel Xeon).", "r²SCAN response to a field in VASP (97 atoms): 4,041 s on 16 vCPUs (AMD EPYC).", "r²SCAN+rVV10 force constants in VASP (97 atoms): 617 s on 16 vCPUs (Intel Xeon).", "r²SCAN+rVV10 elastic constants in VASP, 6 runs (97 to 103 atoms): 607 to 1,867 s each on 16 vCPUs (AMD EPYC, Intel Xeon).", "HSE06 levels in VASP, 4 runs (97 to 103 atoms): 138 to 289 s each on 16 vCPUs (AMD EPYC).", "r²SCAN optical spectrum in VASP, 4 runs (97 to 103 atoms): 408 to 610 s each on 16 vCPUs (AMD EPYC).", "r²SCAN response to a field in VASP, with no result, 3 runs: 58 to 112 s each on 16 vCPUs (AMD EPYC, Intel Xeon)."]}